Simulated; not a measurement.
{"material": "amorphous SiO₂/largely crystalline HfO₂ with an oxide layer of 75% Nb and 25% Ac", "family": "dipole layers between amorphous silica and largely crystalline hafnia", "design": {"dopant": "Ac", "codopant": "Nb", "share": 75}, "added_cations_1e14_per_cm2": {"Ac": 1.81, "Nb": 5.44}, "method": "Learned potentials made this structure. NEP89 quenched the two films, and PET-MAD relaxed them, and then, with every mass set to 25 u, melted the middle of the stack at 5000 K, held it at 3200 K for 4.5 ps, cooled it to 1400 K in 9 ps and then to 100 K, and relaxed it. r²SCAN at 500 eV (PAW, Γ point, dipole correction) then relaxed it for up to 12 steps, towards 0.12 eV/Å. Atoms tagged 0 stayed where the potentials put them, and those tagged 2 moved as one body. The undoped stacks' and crystalline oxides' values were calculated beforehand in the DFT code, with the same PAW files. A threshold shift is the vacuum step of a blank, which is the same stack with a layer of HfO₂, less this stack's.", "check_against_measurements": "This method missed its check: for six elements, differences between mean shifts were 0.32 V off, where 0.25 was allowed and predicting no change gives 0.44. That supports a large change's direction, and not its size. The other quantities are unchecked. No measured shift was compared for Ac. No measured shift was compared for Nb.", "limits": "There is no silicon channel, gate metal or fixed charge, and the layer was put at the interface by hand. The potentials have no explicit long-range electrostatics. PET-MAD's energies favour large dipoles more than r²SCAN's do, so it probably exaggerates differences between layers. The slab's free faces can set its gap. The melt's height is fixed by an assumed volume for each oxide, which the added thickness mostly repeats.", "note": "This is one small glass. Its step scatters from glass to glass by 0.6 to 1.2 V, depending on the layer, so only the mean of many is a prediction. A state's shares are as the DFT code divides it among the atoms, and another division would give other shares.", "zero_of_the_shifts": "The blank only adds HfO₂ to HfO₂, which should shift nothing, yet its vacuum step lies 0.26 ± 0.05 V from that of the stack with no layer, for an unknown cause. So the zero of these shifts is unsure by about that much, and those from the blank were mostly more negative than the measured ones. This layer's mean shift is negative from the blank and positive from the stack with no layer, so the calculation doesn't show which way it moves a threshold.", "threshold_shift_of_all_cells_V": {"mean": -0.181, "standard_error": 0.074, "cells": 128, "mean_from_the_stack_with_no_layer": 0.084}, "r2SCAN": {"vacuum_step_hafnia_less_silica_eV": -1.623, "slab_gap_eV": 3.199, "highest_filled_state_shares": {"Si": 0.0, "O": 0.95, "Hf": 0.04, "Nb": 0.01, "Ac": 0.0}, "lowest_empty_state_shares": {"Si": 0.01, "O": 0.33, "Hf": 0.04, "Nb": 0.62, "Ac": 0.0}, "threshold_shift_V": -0.682, "largest_force_left_eV_per_angstrom": 0.099, "dopants": {"Ac": {"effective_coordination_number": 6.4, "oxygen_bond_angstrom": 2.608, "share_of_its_oxygens_on_Si": 0.86, "share_of_its_oxygens_on_Hf": 0.36}, "Nb": {"effective_coordination_number": 4.87, "oxygen_bond_angstrom": 1.927, "share_of_its_oxygens_on_Si": 0.18, "share_of_its_oxygens_on_Hf": 0.75}}, "Si_O_Si_bridges": 40, "oxygens_on_one_Si": 16, "O_O_bonds": 0}, "structure_from_the_learned_potentials": {"cell_angstrom": [10.5, 10.5, 30.0], "elements": "Si O Si Si Si O O Si O O Si O O O O O Si O Si O O O O Si O Si Si O O O O Si O O O Si Si Si O O O Si Si Si Si O Si O O O O O O Si O O Si O O O O O O O O O Si O O Si O O Hf Hf O O O O Hf O Hf O O O O O O O Hf O O O O Hf Hf O O O Hf Hf O O Hf Hf O O O Hf O O O O O O O Hf Hf O Hf O O O O O O O O Hf O Hf O Hf Hf O O Hf O Hf O Hf O Hf Hf O O O O O Nb Ac O Ac O Nb O O O O Nb O O O O O Nb O O Nb O Nb", "tags": "00010100000110000111010101100011010000111011011010101100001101001110101121222121112211121121222212212221221122112221221111221112121121122122111111111111111111111111111111", "positions_angstrom": [[4.517, 4.554, 6.398], [3.075, 4.313, 7.092], [4.161, 9.939, 6.416], [7.212, 0.308, 12.32], [8.043, 7.101, 6.481], [4.15, 0.477, 10.466], [4.951, 3.144, 5.742], [3.866, 0.668, 8.896], [1.1, 3.578, 8.758], [8.564, 9.489, 8.847], [5.426, 1.963, 6.759], [8.412, 10.115, 11.474], [7.714, 2.645, 16.01], [9.339, 2.092, 8.487], [1.422, 2.11, 6.651], [8.844, 5.83, 5.885], [1.598, 0.598, 7.232], [4.322, 8.31, 10.898], [4.374, 9.814, 11.575], [6.972, 8.187, 10.414], [9.036, 8.365, 6.543], [1.346, 3.737, 12.669], [6.899, 2.22, 7.324], [6.251, 0.035, 15.125], [2.257, 0.732, 8.71], [5.67, 7.388, 10.906], [8.403, 8.923, 10.365], [7.51, 6.721, 7.979], [4.508, 1.939, 8.113], [8.569, 0.456, 6.59], [10.293, 5.734, 12.338], [9.755, 7.261, 12.407], [5.689, 4.797, 7.505], [4.827, 6.509, 16.279], [2.621, 10.382, 6.196], [6.006, 6.187, 8.278], [9.541, 4.578, 6.6], [8.461, 1.982, 7.105], [3.496, 2.218, 12.928], [5.605, 6.142, 9.856], [9.532, 7.866, 10.902], [9.264, 9.726, 7.38], [5.919, 5.308, 16.091], [7.096, 6.146, 13.148], [1.624, 3.633, 7.205], [0.918, 0.543, 13.663], [0.475, 9.57, 14.223], [5.227, 0.574, 5.944], [7.368, 0.143, 13.958], [0.638, 4.596, 6.341], [5.139, 3.91, 15.911], [5.017, 7.252, 7.557], [9.646, 9.67, 15.117], [2.689, 3.525, 13.537], [9.304, 4.631, 8.234], [4.519, 5.859, 5.407], [5.155, 7.275, 5.93], [0.322, 10.137, 7.424], [3.261, 8.291, 16.912], [3.612, 4.846, 13.533], [6.736, 7.377, 5.546], [9.913, 3.602, 10.75], [4.384, 8.617, 5.509], [4.37, 9.854, 8.055], [5.41, 9.1, 15.315], [7.309, 4.81, 12.345], [10.313, 4.088, 12.271], [8.979, 3.137, 6.083], [0.316, 8.246, 13.2], [10.008, 3.449, 9.119], [3.44, 9.832, 12.891], [8.328, 7.21, 13.211], [3.729, 2.951, 23.072], [1.876, 7.225, 20.327], [8.972, 1.54, 22.587], [3.731, 1.579, 24.547], [1.982, 4.069, 22.77], [0.176, 8.258, 20.947], [0.23, 2.955, 23.068], [6.934, 5.33, 17.336], [5.42, 9.376, 20.224], [0.654, 5.468, 20.558], [5.477, 1.541, 22.586], [3.727, 6.839, 24.518], [7.051, 2.849, 21.028], [8.878, 8.185, 18.878], [4.205, 0.379, 20.684], [1.984, 9.326, 22.758], [5.233, 5.963, 20.548], [1.705, 6.011, 15.655], [7.229, 4.4, 24.591], [7.469, 5.715, 20.222], [3.726, 4.397, 24.593], [0.232, 8.209, 23.039], [5.477, 5.547, 24.156], [8.978, 4.066, 22.776], [3.247, 5.631, 20.38], [3.735, 9.635, 24.577], [8.982, 0.285, 24.164], [7.298, 1.568, 17.94], [5.477, 4.067, 22.781], [0.231, 4.399, 24.585], [7.232, 8.206, 23.043], [2.092, 4.001, 19.872], [0.228, 6.839, 24.51], [5.475, 6.794, 22.564], [0.469, 3.747, 18.591], [9.157, 9.473, 20.387], [5.486, 9.324, 22.761], [1.982, 6.799, 22.56], [9.489, 3.318, 13.489], [4.893, 9.648, 18.259], [7.226, 1.581, 24.548], [0.234, 9.637, 24.577], [0.231, 1.58, 24.538], [9.525, 4.338, 20.106], [3.733, 8.207, 23.04], [7.226, 6.839, 24.519], [3.801, 2.705, 16.857], [10.343, 1.797, 16.552], [5.696, 7.291, 19.05], [7.211, 7.977, 17.06], [8.973, 6.796, 22.561], [7.236, 9.636, 24.582], [9.354, 5.606, 18.495], [0.121, 0.379, 20.321], [1.891, 9.258, 15.02], [1.981, 5.547, 24.149], [6.57, 0.667, 19.725], [7.227, 2.953, 23.074], [0.368, 2.926, 20.881], [10.455, 1.689, 18.621], [8.979, 5.547, 24.151], [3.944, 8.012, 20.935], [7.238, 8.779, 20.942], [5.484, 0.285, 24.165], [1.985, 1.543, 22.585], [2.201, 0.667, 20.652], [8.982, 9.324, 22.759], [1.985, 0.285, 24.163], [3.001, 3.915, 18.066], [9.018, 9.225, 16.926], [2.832, 0.716, 14.298], [6.995, 1.822, 11.96], [3.015, 0.724, 16.494], [6.641, 5.663, 14.664], [2.301, 9.339, 19.491], [1.479, 6.737, 18.429], [5.299, 8.281, 17.072], [5.864, 3.203, 13.361], [8.835, 0.204, 18.45], [3.21, 7.199, 14.337], [9.904, 7.386, 16.545], [2.333, 9.778, 17.604], [3.424, 2.698, 20.903], [0.52, 9.809, 17.495], [2.521, 2.835, 15.063], [5.28, 4.123, 19.879], [7.772, 6.57, 18.574], [5.876, 9.93, 12.107], [9.892, 4.556, 16.06], [5.781, 6.928, 12.488], [5.106, 1.164, 14.952], [7.169, 0.05, 16.508], [9.434, 2.948, 15.415], [5.341, 2.166, 18.192], [8.659, 2.752, 18.883], [0.476, 5.995, 17.003], [2.028, 1.439, 18.837], [5.445, 2.26, 20.344]]}, "structure_after_r2SCAN": {"cell_angstrom": [10.5, 10.5, 30.0], "elements": "Si O Si Si Si O O Si O O Si O O O O O Si O Si O O O O Si O Si Si O O O O Si O O O Si Si Si O O O Si Si Si Si O Si O O O O O O Si O O Si O O O O O O O O O Si O O Si O O Hf Hf O O O O Hf O Hf O O O O O O O Hf O O O O Hf Hf O O O Hf Hf O O Hf Hf O O O Hf O O O O O O O Hf Hf O Hf O O O O O O O O Hf O Hf O Hf Hf O O Hf O Hf O Hf O Hf Hf O O O O O Nb Ac O Ac O Nb O O O O Nb O O O O O Nb O O Nb O Nb", "tags": "00010100000110000111010101100011010000111011011010101100001101001110101121222121112211121121222212212221221122112221221111221112121121122122111111111111111111111111111111", "positions_angstrom": [[4.517, 4.554, 6.398], [3.075, 4.313, 7.092], [4.161, 9.939, 6.416], [7.295, 0.532, 11.983], [8.043, 7.101, 6.481], [4.177, 0.476, 10.447], [4.951, 3.144, 5.742], [3.866, 0.668, 8.896], [1.1, 3.578, 8.758], [8.564, 9.489, 8.847], [5.426, 1.963, 6.759], [8.536, 10.165, 11.409], [7.749, 2.968, 15.777], [9.339, 2.092, 8.487], [1.422, 2.11, 6.651], [8.844, 5.83, 5.885], [1.598, 0.598, 7.232], [4.427, 8.312, 10.929], [4.514, 9.842, 11.533], [7.087, 8.161, 10.422], [9.036, 8.365, 6.543], [1.423, 3.769, 12.466], [6.899, 2.22, 7.324], [6.385, 0.422, 14.826], [2.257, 0.732, 8.71], [5.776, 7.387, 10.898], [8.493, 8.937, 10.344], [7.51, 6.721, 7.979], [4.508, 1.939, 8.113], [8.569, 0.456, 6.59], [10.497, 5.834, 12.189], [9.95, 7.352, 12.258], [5.689, 4.797, 7.505], [5.176, 6.73, 15.647], [2.621, 10.382, 6.196], [6.006, 6.187, 8.278], [9.541, 4.578, 6.6], [8.461, 1.982, 7.105], [3.6, 2.292, 12.652], [5.613, 6.152, 9.855], [9.69, 7.925, 10.758], [9.264, 9.726, 7.38], [6.131, 5.421, 15.715], [7.356, 6.223, 12.936], [1.624, 3.633, 7.205], [1.124, 0.622, 13.314], [0.577, 9.723, 13.934], [5.227, 0.574, 5.944], [7.398, 0.832, 13.614], [0.638, 4.596, 6.341], [5.235, 4.099, 15.545], [5.017, 7.252, 7.557], [9.666, 9.924, 14.658], [2.828, 3.629, 13.233], [9.304, 4.631, 8.234], [4.519, 5.859, 5.407], [5.155, 7.275, 5.93], [0.322, 10.137, 7.424], [3.57, 8.398, 16.398], [3.764, 4.924, 13.118], [6.736, 7.377, 5.546], [9.901, 3.64, 10.702], [4.384, 8.617, 5.509], [4.37, 9.854, 8.055], [5.717, 9.419, 14.88], [7.542, 5.037, 11.923], [10.408, 4.2, 12.126], [8.979, 3.137, 6.083], [0.539, 8.345, 12.981], [10.008, 3.449, 9.119], [3.61, 9.87, 12.861], [8.538, 7.329, 13.075], [3.886, 3.376, 22.573], [2.043, 7.624, 19.83], [9.13, 1.965, 22.088], [3.888, 2.004, 24.047], [2.139, 4.494, 22.271], [0.354, 8.677, 20.45], [0.388, 3.379, 22.568], [7.046, 5.536, 17.032], [5.579, 9.757, 19.724], [0.84, 5.898, 20.034], [5.635, 1.965, 22.087], [3.884, 7.264, 24.018], [7.228, 3.255, 20.546], [8.966, 8.552, 18.443], [4.363, 0.766, 20.19], [2.142, 9.75, 22.259], [5.395, 6.289, 20.078], [1.807, 6.138, 15.278], [7.387, 4.824, 24.091], [7.628, 6.072, 19.823], [3.883, 4.822, 24.093], [0.39, 8.634, 22.539], [5.635, 5.972, 23.657], [9.135, 4.491, 22.276], [3.407, 6.03, 19.86], [3.893, 10.06, 24.077], [9.14, 0.709, 23.665], [7.459, 1.911, 17.597], [5.635, 4.492, 22.281], [0.389, 4.824, 24.086], [7.39, 8.63, 22.543], [2.257, 4.376, 19.347], [0.386, 7.264, 24.011], [5.632, 7.219, 22.065], [0.619, 4.252, 18.075], [9.304, 9.866, 19.902], [5.644, 9.748, 22.262], [2.139, 7.224, 22.061], [9.499, 3.463, 13.271], [5.234, 9.934, 17.746], [7.384, 2.006, 24.048], [0.391, 10.061, 24.077], [0.389, 2.005, 24.038], [9.645, 4.798, 19.683], [3.891, 8.631, 22.541], [7.384, 7.264, 24.02], [3.911, 2.956, 16.528], [10.476, 2.142, 16.208], [5.845, 7.569, 18.561], [7.426, 8.178, 16.549], [9.131, 7.22, 22.062], [7.394, 10.061, 24.082], [9.493, 6.024, 18.079], [0.332, 0.766, 19.873], [1.882, 9.395, 14.908], [2.138, 5.972, 23.65], [6.752, 1.023, 19.384], [7.384, 3.378, 22.574], [0.471, 3.366, 20.382], [10.596, 2.136, 18.27], [9.136, 5.972, 23.652], [4.078, 8.438, 20.442], [7.389, 9.133, 20.462], [5.642, 0.71, 23.666], [2.143, 1.967, 22.086], [2.38, 1.072, 20.161], [9.139, 9.749, 22.26], [2.142, 0.71, 23.663], [3.202, 4.366, 17.576], [9.12, 9.538, 16.52], [2.963, 0.904, 14.072], [6.978, 1.909, 11.297], [3.034, 0.872, 16.258], [7.066, 5.493, 14.374], [2.493, 9.77, 18.915], [1.63, 7.361, 17.892], [5.495, 8.52, 16.57], [6.053, 3.347, 12.89], [8.99, 0.588, 18.091], [3.353, 7.302, 13.938], [10.087, 7.702, 16.096], [2.336, 9.774, 17.014], [3.629, 3.128, 20.472], [0.535, 10.089, 17.104], [2.647, 3.0, 14.776], [5.44, 4.485, 19.38], [7.874, 6.906, 18.126], [6.03, 10.019, 11.995], [9.884, 4.952, 15.678], [5.935, 6.978, 12.487], [5.137, 1.445, 14.786], [7.366, 0.393, 16.154], [9.46, 3.296, 15.178], [5.467, 2.445, 17.841], [8.828, 3.173, 18.482], [0.602, 6.295, 16.621], [2.165, 2.147, 18.541], [5.595, 2.638, 19.92]]}, "run_times": ["melt and quench of 2 cells with the learned potential PET-MAD, 64 runs (170 atoms): 3,037 to 6,193 s each on 4 vCPUs (AMD EPYC, Intel Xeon).", "r²SCAN relaxation, 128 runs (170 atoms): 350 to 2,711 s each on 16 vCPUs (AMD EPYC, Intel Xeon).", "HSE06 single point, 4 runs (170 atoms): 1,071 to 3,193 s each on 16 vCPUs (AMD EPYC, Intel Xeon)."]}